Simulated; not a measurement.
{"formula": "Nd2NiO4", "space_group": "I4/mmm", "property": "magnetic ordering temperature, exchange couplings and magnons", "method": {"name": "r²SCAN linear response, with a classical Monte Carlo", "program": "Our DFT code and UppASD 6.0.2", "known_error": "On insulators it came within a fifth of the measured ordering temperature for 10 of 16 in our first test, but within a quarter for only 3 of 11 in a second, where it gave 0.5 to 5 times the measured one."}, "notes": ["The spins are turned slightly, with all the electrons free to relax, and the energy is mapped on E = −Σ J e·e over pairs of unit vectors, so a positive J favours parallel spins.", "The response is on a k-mesh of 162 points, with 152 empty bands and a smearing of 0.05 eV.", "The response leaves out the U with which the crystal was relaxed.", "The Curie–Weiss temperature is much rougher than an ordering temperature, and can have the wrong sign where couplings compete.", "A coupling's neighbours are the number of such pairs that an atom of its first site has, on average.", "With the same couplings, quantum spins S would have mean-field and Curie–Weiss temperatures (S + 1)/S times as large as these classical ones.", "For Cr, Mn, Fe and Ni, r²SCAN's couplings are about 1.1 to 1.7 times too strong (judging by Alaei et al., arXiv:2504.15764). Classical spins order too low, which partly hides that in the temperature.", "The remaining notes are on the crystal's structure and ground state.", "Nd is calculated as trivalent, with its 4f electrons held in the core, so their moment and levels are left out. Its PAW file is pslibrary's, regenerated with an added f projector that was set by agreement with VASP.", "In our tests on oxides of divalent Mn or Ni, the gap in r²SCAN with a U was mostly too narrow, by up to 1.8 eV.", "r²SCAN+U can choose the wrong magnetic order, or give one to a crystal that really has none."], "caution": "Some of these results are doubtful; see the notes after them.", "structure": {"cell": {"a": 3.832, "c": 12.301}, "sites": [["Nd", "4e", 0, 0, 0.3646], ["Ni", "2a", 0, 0, 0], ["O", "4c", 0, 0.5, 0], ["O", "4e", 0, 0, 0.1776]], "relaxed_in": "r²SCAN+U (U = 2.4 eV on Ni)", "starting_structure": "a calculated one from the Materials Project"}, "values": {"neel_temperature_without_4f_moments_K": 278, "mean_field_temperature_without_4f_moments_K": 624, "curie_weiss_temperature_without_4f_moments_K": -560, "model_keeps_the_order": true, "magnon_bandwidth_meV": 187, "fastest_magnon_speed_km_per_s": 77, "mean_spins_with_what_they_induce_μB": {"Ni": 1.8}, "chief_couplings": [{"pair": "Ni–Ni", "distance_Å": 3.83, "neighbours": 4, "spins": "opposed", "J_meV": -38.2}, {"pair": "Ni–Ni", "distance_Å": 5.42, "neighbours": 4, "spins": "parallel", "J_meV": 0.37}, {"pair": "Ni–Ni", "distance_Å": 6.72, "neighbours": 8, "spins": "half opposed", "J_meV": 0.03}, {"pair": "Ni–Ni", "distance_Å": 7.66, "neighbours": 4, "spins": "parallel", "J_meV": 1.7}]}, "ground_state": {"method": "r²SCAN+U", "program": "our DFT code", "energy_above_hull_meV_per_atom": 46, "magnetic_order_without_4f_moments": "antiferromagnetic"}, "notes_on_the_results": {"notes": ["In this calculation it is an insulator. The 4f spins of Nd are left out, since those electrons are held in the core. So these results are for the other spins alone. In the real crystal the 4f spins couple to those, which can change the order, its temperature and its magnons, most where the other spins' own couplings are weak.", "All of one atom's couplings add up to: Ni +161 meV. In such a sum each counts as positive where it favours this order. The model fades them out between 7 and 14 Å, and each sum is of the faded ones, though the chief couplings are given whole. In the model, parallel spins lie 153 meV per spin above this order, with the structure held.", "This order isn't quite stable in the model, but cooling it in UppASD finds nothing that is lower by a thousandth of its energy.", "In one direction its order has next to no stiffness, since its layers or chains are hardly coupled or since couplings cancel, and a lone layer or chain of such spins never quite orders. So the Monte Carlo's figure is only an estimate: the temperature at which the order spreads across the finite sample that was simulated, or across one of its layers. Whether and where the real crystal orders would depend on its anisotropy and on quantum fluctuations, which are left out.", "The magnons are from linear spin-wave theory without anisotropy. The long waves' speed in the slowest direction couldn't be settled.", "The remaining notes are on the crystal's structure and ground state.", "Another structure of this formula, a measured one (COD 1006025) in space group Cmce, lies 17 meV per atom below the crystal."]}, "run_times": {"this_property": ["Our DFT code, r²SCAN single point (14 atoms, 96 k-points, spin-polarised, light settings): 10 s on 4 vCPUs (AMD EPYC).", "Our DFT code, r²SCAN single point with exchange couplings (14 atoms, 162 k-points, spin-polarised): 2.6 min on 16 vCPUs (AMD EPYC).", "UppASD, classical Heisenberg Monte Carlo temperature scan with the model's ground state and spin waves (2 spins and 126 couplings per cell, supercells of some thousands of spins): 40 s on 16 vCPUs (AMD EPYC).", "Together these used 53 vCPU-minutes."]}}